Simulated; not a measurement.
{"formula": "LiTa3O8", "space_group": "C2/c", "property": "core-level shift in X-ray photoemission", "of": {"line": "Li 1s", "reference": "lithium, in space group 229"}, "method": {"name": "r²SCAN without spin–orbit coupling, with a core electron taken out of one atom in a supercell of 48 atoms, and the valence electrons relaxed (ΔSCF). Our own script subtracts the reference crystal's result", "program": "VASP 6.6.1, with our DFT code and pydefect 0.10.1 for a charged supercell's images", "known_error": "In our tests on 16 lines of oxides with a gap, 11 shifts were 0.4 to 1.5 eV above the measured ones, by 1.1 on average, and the others, which were Ti's and those of the narrow-gap Bi₂O₂Se, were up to 0.8 below them."}, "notes": ["The hole leaves the supercell charged. The screening part includes a correction of +0.54 eV for its periodic images, with the electrons' permittivity of 4.5 to 5.0 that our DFT code gives in r²SCAN.", "Counted from the valence band's top, as the known error's measurements of such crystals are too, a shift tells as much of that top as of the atom's charge. Counted from the Fermi level, as most spectra are, the line would lie higher by up to that top's real distance from the conduction band. The top is r²SCAN's, whose error differs between kinds of state, so a small shift between two crystals with unlike tops may be the functional's.", "A positive shift is a higher binding energy than the reference's. The initial-state part is from the level's depth in the ground state, and the screening part is positive where the hole is screened less well than in the reference. Satellites, vibrations and surfaces are left out.", "The level's depth is from the crystal's own cell, and the screening part from two runs of the supercell with the same settings, with the hole and without. There the hole's atom is a species of its own, and the others may have softer PAW files.", "The reference was calculated at its measured structure.", "The remaining notes are on the crystal's structure and ground state.", "In a wide-gap oxide of Ti, V, Nb, Ta, Mo or W, the gap in r²SCAN is typically 0 to 15% below the measured edge of absorption, by our tests."], "caution": "The crystal's structure or ground state is in some doubt; see the notes after the results.", "values": {"binding_energy_from_the_valence_band_top_eV": 52.84, "binding_energy_shift_eV": -1.86, "initial_state_part_eV": -4.39, "screening_part_eV": 2.52, "counted_from": "the valence band's top", "reference_counted_from": "the Fermi level"}, "structure": {"cell": {"a": 9.429, "b": 11.564, "c": 5.044, "beta": 90.94}, "sites": [["Li", "4e", 0, 0.1572, 0.25], ["Ta", "4e", 0, 0.6692, 0.25], ["Ta", "8f", 0.2406, 0.0868, 0.7463], ["O", "8f", 0.1167, 0.197, 0.6048], ["O", "8f", 0.1165, 0.3219, 0.0754], ["O", "8f", 0.1325, 0.4366, 0.5818], ["O", "8f", 0.1461, 0.0491, 0.064]], "relaxed_in": "r²SCAN", "starting_structure": "a calculated one from the Materials Project"}, "ground_state": {"method": "r²SCAN", "program": "our DFT code", "energy_above_hull_meV_per_atom": 0, "magnetic_order": "none"}, "notes_on_the_results": {"notes": ["The remaining notes are on the crystal's structure and ground state.", "Learned potentials relaxed some other structures of this formula and put them higher, and DFT didn't calculate them, so one may still be lower."]}, "run_times": {"this_property": ["Our DFT code, r²SCAN DFPT permittivity and Born charges with their ground state (24 atoms, 36 k-points, 288-point k-mesh for the field's response in a reduced basis): 3.0 min on 16 vCPUs (AMD EPYC).", "pydefect, image-charge correction: 1 s on 4 vCPUs (AMD EPYC).", "Its runs, timed or not, include those on its reference."]}}